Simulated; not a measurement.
{"formula": "ScIr4CuGa2", "space_group": "P4/mmm", "property": "electric field gradients and quadrupole couplings", "method": {"name": "r²SCAN", "program": "dft", "known_error": "These runs use's own PAW data, which differ from the ground state's."}, "notes": ["The gradients are for atoms at rest. Vzz is the tensor's principal value of largest size. A coupling is the size of eQVzz/h, for the isotope's tabulated quadrupole moment Q (Stone, IAEA, INDC(NDS)-0833, 2021). A site's number counts its element's sites in the structure's order.", "Spin–orbit coupling is left out, which can move the gradients at and beside Ir. In our tests it moved some heavy elements' by next to nothing, and Bi's in Bi₂Se₃ by over half."], "caution": "Some of these results are doubtful; see the notes after them.", "values": {"sites": {"Sc": {"Vzz_1e21_V_per_m2": -0.31, "asymmetry": 0.0, "isotope": "45Sc", "quadrupole_coupling_size_MHz": 1.65, "highest_NQR_line_MHz": 0.354}, "Ir": {"Vzz_1e21_V_per_m2": -4.47, "asymmetry": 0.55, "Vzz_axis": "at right angles to c", "isotope": "191Ir", "quadrupole_coupling_size_MHz": 88.3, "highest_NQR_line_MHz": 46.3}, "Cu": {"Vzz_1e21_V_per_m2": 0.8, "asymmetry": 0.0, "isotope": "63Cu", "quadrupole_coupling_size_MHz": 4.27, "highest_NQR_line_MHz": 2.14}, "Ga1": {"Vzz_1e21_V_per_m2": -1.46, "asymmetry": 0.0, "isotope": "69Ga", "quadrupole_coupling_size_MHz": 6.04, "highest_NQR_line_MHz": 3.02}, "Ga2": {"Vzz_1e21_V_per_m2": 1.76, "asymmetry": 0.0, "isotope": "69Ga", "quadrupole_coupling_size_MHz": 7.3, "highest_NQR_line_MHz": 3.65}}}, "structure": {"cell": {"a": 4.298, "c": 6.115}, "sites": [["Sc", "1a", 0, 0, 0], ["Ir", "4i", 0, 0.5, 0.2628], ["Cu", "1d", 0.5, 0.5, 0.5], ["Ga", "1b", 0, 0, 0.5], ["Ga", "1c", 0.5, 0.5, 0]], "relaxed_in": "r²SCAN", "starting_structure": "a calculated one from the Open Quantum Materials Database"}, "ground_state": {"method": "r²SCAN", "program": "dft", "energy_above_hull_meV_per_atom": 25, "magnetic_order": "none"}, "notes_on_the_results": {"notes": ["By Löwdin's projections in the DFT code, Ir's d orbitals hold 8.14 electrons, and dxy + dx²−y² − (dxz + dyz)/2 − dz² is 0.00, with z along the axis of Vzz. These counts move charge from anions to cations, so they compare only between sites with like neighbours, and to about 0.03 electron. A positive imbalance makes Vzz more positive, but uneven p orbitals, which aren't counted, often outweigh it.", "The gradient at Ir is less sure than the known error says.", "At Sc, Cu, Ga1 and Ga2, a coarser mesh of k-points may change the gradient by up to a quarter, or by 0.04 × 10²¹ V/m² where it is small."]}, "run_times": {"this_property": ["r²SCAN single point with electric field gradients (8 atoms, 3,528 k-points): 2.8 min on 4 vCPUs (Intel Xeon).", "r²SCAN single point with electric field gradients on a coarser k-mesh as a check (8 atoms, 1,694 k-points): 57 s on 4 vCPUs (Intel Xeon).", "r²SCAN single point (8 atoms, 768 k-points): 27 s on 4 vCPUs (AMD EPYC).", "Together these used 17 vCPU-minutes."]}}